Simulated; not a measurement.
{"material": "Hf0.5Zr0.5O2 with Y on 3.12% of the cation sites, Ga on 3.12% of the cation sites and compensating vacancies on 1.56% of the O sites, stress-free", "wanted": "its permittivity, stiffness and piezoelectric constants", "series": ["Hf0.5Zr0.5O2 with 1 X on cation sites, 1 Ga on cation sites and 1 anion vacancy, in a cell of 32 formula units, stress-free: the element X changes", "Hf0.5Zr0.5O2 with 1 Y on cation sites, 1 X on cation sites and 1 anion vacancy, in a cell of 32 formula units, stress-free: the element X changes", "Fluorite oxides with 1 Y on cation sites, 1 Ga on cation sites and 1 anion vacancy, in a cell of 32 formula units, stress-free: the host changes", "Hf0.5Zr0.5O2 with n Y on cation sites, n Ga on cation sites and n anion vacancies, in a cell of 32 formula units, stress-free: the number n changes"], "method": "Plane-wave PAW DFT in our DFT code, at 0 K, in a neutral periodic cell of 32 formula units, Hf15Zr15YGaO63, with a smooth cutoff centred at 570 eV (510 in HSE06). Structures were searched with the learned potential PET-MAD, and relaxed on the forces of r²SCAN+rVV10. The cations are in one fixed quasi-random arrangement. Vacancies and guest anions are on the lowest sites that a search of each stress-free phase found. The search for the tetragonal phase leans against forms in which Hf and Zr lose their eighth bond, so such a form can lie lower. The cell's edges are relaxed and its angles held, but for the monoclinic one. Values in r²SCAN, PBEsol, LDA and HSE06 are each relaxed again in that functional, on its own lattice. Gaps are between the last filled and the first empty level on four k-points that include Γ, after a search for lower electronic states. Optical permittivities and Born charges are by perturbation theory, on k-points that our DFT code refines. The ions' harmonic response, the stiffness and the Berry phases are by finite differences on the k-point (¼, ¼, ¼), and in HSE06 on those four points.", "definitions": "Permittivities are relative and at fixed strain, stiffnesses are at fixed field, and piezoelectric constants are the proper ones. All are those of one domain, with no part from moving walls, hopping defects or a change of phase. Axes 1, 2 and 3 are x, y and z, which lie along or near each cell's a, b and c. In the polar phase a is the long axis, and c points along the polarisation as counted from the fluorite structure. The tetragonal phase has a cell like the fluorite's, and its fourfold axis is that of its largest shift, which is usually a. d33f is along c, with the plane across it clamped. A mean is a third of the trace. The effective polar frequency is that at which one vibration with all the Born charges' strength would give the ions' part of the permittivity. The shifts are means along axis 3, for a field or a strain along it, and linearity is tested only there. Coordinations are Hoppe's effective ones.", "known_errors": ["Mean errors of r²SCAN+rVV10 against measurements at room temperature, with marks that were set beforehand: monoclinic and polar fluorites' static permittivity, 17% on 4 values (mark 25%); bulk yttria-stabilised zirconia's static permittivity, 21% on 4 values (mark 20%) and 44% on 1 change with doping, which misses; doped tetragonal and cubic films' static permittivity, 41% on 6 values (mark 25%), which misses; yttria-stabilised zirconia's optical permittivity, 9% on 1 value (mark 10%).", "For HfO2 and its alloys alone, the sizes were off by these amounts: static permittivity −31 to +145% (8 values).", "For ZrO2 and its alloys alone, the sizes were off by these amounts: static permittivity −11 to +27% (6 values); optical permittivity +9% (1 value).", "Laboratories differ by up to about half on these permittivities. Stiffnesses, piezoelectric constants, strained films and uncompensated vacancies weren't checked against measurements.", "Against denser k-meshes, in one or two doped cells, the semilocal permittivities, stiffnesses and e33 moved by 0.2% at most, and the shears' e by under 2%, but the one k-point splits tetragonal HfO2's two equal principal values by up to 6%.", "In 16 polar cells VASP, along our DFT code's patterns of shifts, differed on average by 2.9% in the ions' part of ε33, 3.7% in e33 and 0.6% in C33.", "In 3 doped hafnias, the standard deviation between two or three quasi-random arrangements was 0 to 2% in the monoclinic phase's mean static permittivity, 1 to 5% in the polar one's, 18 to 39% in the tetragonal one's and 7 to 43% in e33.", "In 5 doped zirconias, the standard deviation between two or three quasi-random arrangements was 0 to 1% in the monoclinic phase's mean static permittivity, 1 to 10% in the polar one's, 2 to 7% in the tetragonal one's and 3 to 32% in e33."], "doubts": ["Some of these results are doubtful; see the notes after them."], "phases": {"polar orthorhombic (Pca2₁)": {"mean_static_permittivity": {"r²SCAN+rVV10": 23.7, "r²SCAN": 24.3, "PBEsol": 24.9, "LDA": 23.7, "HSE06": 23.3}, "static_permittivity_11_22_33": {"r²SCAN+rVV10": [20.3, 24.6, 26.2], "r²SCAN": [20.7, 25.5, 26.8], "PBEsol": [21.5, 26.3, 26.9], "LDA": [20.4, 24.9, 26.0], "HSE06": [19.9, 24.3, 25.7]}, "mean_optical_permittivity": {"r²SCAN+rVV10": 4.83, "r²SCAN": 4.81, "PBEsol": 5.26, "LDA": 5.26, "HSE06": 4.49}, "e33_C_per_m2": {"r²SCAN+rVV10": -1.26, "r²SCAN": -1.14, "PBEsol": -1.19, "LDA": -1.29, "HSE06": -1.1}, "e31_C_per_m2": {"r²SCAN+rVV10": -1.25, "r²SCAN": -1.61, "PBEsol": -1.22, "LDA": -0.66, "HSE06": -1.67}, "e32_C_per_m2": {"r²SCAN+rVV10": -1.45, "r²SCAN": -1.46, "PBEsol": -1.37, "LDA": -1.32, "HSE06": -1.38}, "e15_C_per_m2": {"r²SCAN+rVV10": -0.15, "r²SCAN": -0.22, "PBEsol": -0.16, "LDA": -0.03, "HSE06": -0.24}, "e24_C_per_m2": {"r²SCAN+rVV10": 0.74, "r²SCAN": 0.71, "PBEsol": 0.76, "LDA": 0.84, "HSE06": 0.62}, "d33_pm_per_V": {"r²SCAN+rVV10": -1.9, "r²SCAN": -1.3, "PBEsol": -1.8, "LDA": -2.4, "HSE06": -1.2}, "d31_pm_per_V": {"r²SCAN+rVV10": -1.8, "r²SCAN": -3.5, "PBEsol": -1.9, "LDA": 0.4, "HSE06": -3.9}, "d32_pm_per_V": {"r²SCAN+rVV10": -2.4, "r²SCAN": -2.1, "PBEsol": -2.3, "LDA": -2.6, "HSE06": -1.8}, "d15_pm_per_V": {"r²SCAN+rVV10": -1.8, "r²SCAN": -3.0, "PBEsol": -2.1, "LDA": -0.3, "HSE06": -3.3}, "d24_pm_per_V": {"r²SCAN+rVV10": 9.6, "r²SCAN": 9.3, "PBEsol": 10.4, "LDA": 11.3, "HSE06": 7.7}, "d33f_pm_per_V": {"r²SCAN+rVV10": -3.21, "r²SCAN": -2.91, "PBEsol": -3.15, "LDA": -3.26, "HSE06": -2.74}, "C11_C22_C33_GPa": {"r²SCAN+rVV10": [358, 396, 392], "r²SCAN": [337, 393, 391], "PBEsol": [348, 380, 376], "LDA": [378, 401, 394], "HSE06": [335, 402, 400]}, "C23_C13_C12_GPa": {"r²SCAN+rVV10": [133, 112, 149], "r²SCAN": [130, 102, 137], "PBEsol": [130, 112, 145], "LDA": [140, 129, 165], "HSE06": [131, 99, 134]}, "C44_C55_C66_GPa": {"r²SCAN+rVV10": [80, 78, 117], "r²SCAN": [79, 73, 112], "PBEsol": [75, 74, 112], "LDA": [78, 81, 120], "HSE06": [82, 72, 113]}, "Hill_bulk_and_shear_moduli_GPa": {"r²SCAN+rVV10": [214, 102], "r²SCAN": [205, 100], "PBEsol": [208, 97], "LDA": [226, 102], "HSE06": [206, 101]}, "gap_eV": {"r²SCAN+rVV10": 3.97, "r²SCAN": 4.0, "PBEsol": 3.53, "LDA": 3.54, "HSE06": 5.14}, "lattice_constants_A": {"r²SCAN+rVV10": [5.244, 5.046, 5.076], "r²SCAN": [5.262, 5.057, 5.09], "PBEsol": [5.237, 5.041, 5.069], "LDA": [5.189, 5.004, 5.027], "HSE06": [5.253, 5.052, 5.084]}, "what_explains_them_in_r²SCAN+rVV10": {"volume_per_cation_site_A3": 33.58, "density_g_per_cm3": 8.054, "by_element": {"Y": {"coordination": 6.8, "bond_A": 2.262, "bader_charge_e": 2.25, "mean_born_charge_e": 3.99, "shift_against_O_pm_per_MV_per_cm": 1.05, "shift_against_O_pm_per_percent_of_strain": -1.53}, "Hf": {"coordination": 6.7, "bond_A": 2.132, "bader_charge_e": 2.73, "mean_born_charge_e": 5.22, "shift_against_O_pm_per_MV_per_cm": 0.82, "shift_against_O_pm_per_percent_of_strain": -0.97}, "Zr": {"coordination": 6.6, "bond_A": 2.14, "bader_charge_e": 2.68, "mean_born_charge_e": 5.29, "shift_against_O_pm_per_MV_per_cm": 0.95, "shift_against_O_pm_per_percent_of_strain": -0.86}, "Ga": {"coordination": 4.4, "bond_A": 1.941, "bader_charge_e": 1.99, "mean_born_charge_e": 3.44, "shift_against_O_pm_per_MV_per_cm": 1.09, "shift_against_O_pm_per_percent_of_strain": -2.24}, "O": {"coordination": 3.4, "bond_A": 2.132, "bader_charge_e": -1.36, "mean_born_charge_e": -2.62}}, "largest_shear_stress_that_the_held_shape_leaves_GPa": 0.2, "anions'_mean_polar_shift_A": 0.263, "vacancies'_and_guest_anions'_sites": [{"what": "anion vacancy", "bonded_sites": ["Ga", "Zr", "Zr"], "nearest_dopant_A": 2.1}], "effective_polar_frequency_per_cm": 297, "ions'_part_of_the_permittivity_33": {"linear": 21.4, "between fields of ±1 MV/cm": 21.5}, "with_the_ions_clamped": {"e33_C_per_m2": 0.6, "C33_GPa": 439}, "ions'_part_of_e33_C_per_m2": {"linear": -1.87, "between strains of ±0.5%": -1.87}}}, "tetragonal (P4₂/nmc)": {"mean_static_permittivity": {"r²SCAN+rVV10": 41.9, "r²SCAN": 41.8, "PBEsol": 45.1, "LDA": 39.7, "HSE06": 38.6}, "static_permittivity's_principal_values": {"r²SCAN+rVV10": [19.2, 46.0, 60.6], "r²SCAN": [19.4, 45.1, 60.8], "PBEsol": [20.7, 46.4, 68.1], "LDA": [20.7, 48.6, 49.8], "HSE06": [19.3, 43.9, 52.5]}, "mean_optical_permittivity": {"r²SCAN+rVV10": 4.84, "r²SCAN": 4.81, "PBEsol": 5.27, "LDA": 5.32, "HSE06": 4.51}, "Hill_bulk_and_shear_moduli_GPa": {"r²SCAN+rVV10": [183, 59]}, "gap_eV": {"r²SCAN+rVV10": 4.62, "r²SCAN": 4.63, "PBEsol": 4.11, "LDA": 4.09, "HSE06": 5.79}, "lattice_constants_A": {"r²SCAN+rVV10": [5.185, 5.074, 5.079], "r²SCAN": [5.207, 5.086, 5.093], "PBEsol": [5.171, 5.069, 5.074], "LDA": [5.098, 5.025, 5.021], "HSE06": [5.193, 5.076, 5.087]}, "share_of_Hf_and_Zr_with_eight_bonds_of_those_that_vacancies_allow": {"r²SCAN+rVV10": 0.72, "r²SCAN": 0.69, "PBEsol": 0.72, "LDA": 0.99, "HSE06": 0.69}, "what_explains_them_in_r²SCAN+rVV10": {"volume_per_cation_site_A3": 33.4, "density_g_per_cm3": 8.098, "by_element": {"Y": {"coordination": 7.6, "bond_A": 2.318, "bader_charge_e": 2.26, "mean_born_charge_e": 3.97, "shift_against_O_pm_per_MV_per_cm": 6.35}, "Hf": {"coordination": 6.5, "bond_A": 2.127, "bader_charge_e": 2.73, "mean_born_charge_e": 5.24, "shift_against_O_pm_per_MV_per_cm": 3.68}, "Zr": {"coordination": 6.6, "bond_A": 2.146, "bader_charge_e": 2.69, "mean_born_charge_e": 5.34, "shift_against_O_pm_per_MV_per_cm": 3.44}, "Ga": {"coordination": 4.0, "bond_A": 1.873, "bader_charge_e": 2.0, "mean_born_charge_e": 3.28, "shift_against_O_pm_per_MV_per_cm": 1.5}, "O": {"coordination": 3.3, "bond_A": 2.132, "bader_charge_e": -1.36, "mean_born_charge_e": -2.63}}, "largest_shear_stress_that_the_held_shape_leaves_GPa": 1.0, "anions'_mean_tetragonal_shift_along_a_b_c_A": [0.27, 0.03, 0.0], "vacancies'_and_guest_anions'_sites": [{"what": "anion vacancy", "bonded_sites": ["Hf", "Hf", "Hf", "Zr"], "nearest_dopant_A": 4.3}], "effective_polar_frequency_per_cm": 212, "ions'_part_of_the_permittivity_33": {"linear": 55.3, "between fields of ±1 MV/cm": 83.2}}}, "monoclinic (P2₁/c)": {"mean_static_permittivity": {"r²SCAN+rVV10": 18.5, "r²SCAN": 18.8, "PBEsol": 19.4, "LDA": 18.5, "HSE06": 18.1}, "static_permittivity's_principal_values": {"r²SCAN+rVV10": [15.8, 19.4, 20.4], "r²SCAN": [16.2, 19.5, 20.8], "PBEsol": [16.6, 20.2, 21.5], "LDA": [15.7, 19.3, 20.5], "HSE06": [15.9, 18.6, 19.8]}, "mean_optical_permittivity": {"r²SCAN+rVV10": 4.66, "r²SCAN": 4.63, "PBEsol": 5.05, "LDA": 5.07, "HSE06": 4.32}, "Hill_bulk_and_shear_moduli_GPa": {"r²SCAN+rVV10": [174, 90]}, "gap_eV": {"r²SCAN+rVV10": 4.11, "r²SCAN": 4.14, "PBEsol": 3.71, "LDA": 3.67, "HSE06": 5.31}, "lattice_constants_A": {"r²SCAN+rVV10": [5.286, 5.12, 5.199], "r²SCAN": [5.322, 5.143, 5.197], "PBEsol": [5.291, 5.121, 5.188], "LDA": [5.235, 5.076, 5.154], "HSE06": [5.322, 5.147, 5.181]}, "what_explains_them_in_r²SCAN+rVV10": {"angles_deg": [90.0, 90.0, 99.2], "volume_per_cation_site_A3": 34.72, "density_g_per_cm3": 7.79, "by_element": {"Y": {"coordination": 6.8, "bond_A": 2.252, "bader_charge_e": 2.24, "mean_born_charge_e": 3.92, "shift_against_O_pm_per_MV_per_cm": 0.45}, "Hf": {"coordination": 6.7, "bond_A": 2.129, "bader_charge_e": 2.72, "mean_born_charge_e": 5.15, "shift_against_O_pm_per_MV_per_cm": 0.53}, "Zr": {"coordination": 6.6, "bond_A": 2.133, "bader_charge_e": 2.68, "mean_born_charge_e": 5.2, "shift_against_O_pm_per_MV_per_cm": 0.54}, "Ga": {"coordination": 4.6, "bond_A": 1.963, "bader_charge_e": 1.99, "mean_born_charge_e": 3.58, "shift_against_O_pm_per_MV_per_cm": 1.11}, "O": {"coordination": 3.4, "bond_A": 2.129, "bader_charge_e": -1.35, "mean_born_charge_e": -2.58}}, "largest_shear_stress_that_the_held_shape_leaves_GPa": 0.8, "vacancies'_and_guest_anions'_sites": [{"what": "anion vacancy", "bonded_sites": ["Ga", "Zr", "Zr"], "nearest_dopant_A": 2.1}], "effective_polar_frequency_per_cm": 341, "ions'_part_of_the_permittivity_33": {"linear": 14.5, "between fields of ±1 MV/cm": 14.5}}}}, "changes": {"from": "Hf0.5Zr0.5O2, stress-free", "the polar phase's mean static permittivity": {"r²SCAN+rVV10": 0.8, "r²SCAN": 0.7, "PBEsol": 0.7, "LDA": 1.0, "HSE06": 0.6, "methods_agree_on_the_sign": "yes"}, "the polar phase's e33, in C/m²": {"r²SCAN+rVV10": 0.26, "r²SCAN": 0.23, "PBEsol": 0.25, "LDA": 0.32, "HSE06": 0.25, "methods_agree_on_the_sign": "yes"}, "the polar phase's d33 with its plane clamped, in pm/V": {"r²SCAN+rVV10": 0.67, "r²SCAN": 0.57, "PBEsol": 0.67, "LDA": 0.9, "HSE06": 0.58, "methods_agree_on_the_sign": "yes"}, "the tetragonal phase's mean static permittivity": {"r²SCAN+rVV10": -18.3, "r²SCAN": -35.5, "PBEsol": -18.3, "LDA": -6.5, "HSE06": -24.3, "methods_agree_on_the_sign": "yes"}, "the monoclinic phase's mean static permittivity": {"r²SCAN+rVV10": 0.0, "r²SCAN": 0.0, "PBEsol": 0.0, "LDA": 0.0, "HSE06": 0.0, "methods_agree_on_the_sign": "too close to tell"}}, "r²SCAN+rVV10_structure_of_the_polar_phase": {"cell_A": [[10.489, 0.0, 0.0], [0.0, 10.092, 0.0], [0.0, 0.0, 10.151]], "fractional_positions": {"Y": "0.9871 0.9927 0.9993", "Hf": "0.9829 0.9954 0.4952; 0.0136 0.7605 0.2523; 0.9814 0.4895 0.5019; 0.0119 0.2615 0.7447; 0.7381 0.7549 0.5032; 0.7342 0.2601 0.5013; 0.5194 0.7546 0.7506; 0.5166 0.7582 0.2519; 0.4827 0.4904 0.0008; 0.4846 0.4907 0.5024; 0.5138 0.2585 0.7512; 0.2665 0.9896 0.2505; 0.2329 0.7570 0.0022; 0.2371 0.7571 0.4973; 0.2331 0.2558 0.0017", "Zr": "0.0223 0.7707 0.7381; 0.9915 0.4874 0.0088; 0.0177 0.2578 0.2518; 0.7662 0.9918 0.7479; 0.7639 0.9917 0.2489; 0.7350 0.7554 0.0011; 0.7642 0.4929 0.2481; 0.7337 0.2623 0.9937; 0.4856 0.9896 0.0023; 0.4870 0.9911 0.5008; 0.5166 0.2573 0.2505; 0.2699 0.9916 0.7527; 0.2631 0.4897 0.7523; 0.2670 0.4929 0.2534; 0.2351 0.2571 0.5014", "Ga": "0.7452 0.4941 0.7421", "O": "0.8704 0.8397 0.8653; 0.8863 0.8618 0.6191; 0.8663 0.8556 0.3760; 0.8776 0.8492 0.1286; 0.8289 0.5966 0.6007; 0.9311 0.5938 0.3293; 0.8224 0.5897 0.0686; 0.8622 0.4012 0.8593; 0.8853 0.3459 0.6136; 0.8633 0.3590 0.3712; 0.8863 0.3543 0.1196; 0.9247 0.1001 0.8142; 0.8135 0.0880 0.5636; 0.9341 0.0894 0.3188; 0.8088 0.0955 0.0729; 0.6189 0.8903 0.8739; 0.6367 0.8892 0.6246; 0.6170 0.8903 0.3764; 0.6307 0.8923 0.1256; 0.6823 0.6479 0.8238; 0.5713 0.6561 0.5726; 0.6845 0.6577 0.3268; 0.5692 0.6544 0.0774; 0.6039 0.3877 0.8782; 0.6350 0.3967 0.6299; 0.6153 0.3946 0.3777; 0.6346 0.3937 0.1249; 0.6826 0.1614 0.8168; 0.5663 0.1618 0.5714; 0.6827 0.1598 0.3231; 0.5661 0.1609 0.0686; 0.3687 0.8495 0.8758; 0.3869 0.8526 0.6250; 0.3667 0.8552 0.3746; 0.3845 0.8524 0.1261; 0.4250 0.5933 0.8239; 0.3182 0.5912 0.5739; 0.4339 0.5920 0.3254; 0.3164 0.5903 0.0712; 0.3606 0.3551 0.8741; 0.3837 0.3559 0.6259; 0.3673 0.3560 0.3763; 0.3836 0.3552 0.1244; 0.4347 0.0886 0.8214; 0.3182 0.0885 0.5706; 0.4345 0.0875 0.3187; 0.3164 0.0869 0.0703; 0.1270 0.8865 0.8682; 0.1352 0.8937 0.6222; 0.1165 0.8949 0.3754; 0.1399 0.8861 0.1291; 0.1484 0.6380 0.8330; 0.0716 0.6579 0.5705; 0.1832 0.6603 0.3225; 0.0648 0.6592 0.0767; 0.1105 0.3848 0.8780; 0.1315 0.3952 0.6263; 0.1159 0.3946 0.3778; 0.1356 0.3988 0.1273; 0.1802 0.1556 0.8230; 0.0682 0.1581 0.5717; 0.1853 0.1580 0.3234; 0.0729 0.1682 0.0792"}}, "notes_on_the_results": {"doubts": ["In r²SCAN+rVV10, r²SCAN, PBEsol and HSE06 the tetragonal cell has distorted with the cell's own period, and only 69 to 72% of the Hf and Zr that could have eight bonds keep them. That can halve its permittivity. The other methods are in a less distorted form.", "The tetragonal phase's ions don't respond linearly to fields of ±1 MV/cm in r²SCAN+rVV10, so its linear values may hold only for much smaller ones."]}, "run_times": ["one phase's search with PET-MAD, and its r²SCAN+rVV10 relaxations in our DFT code, 6 runs (95 atoms): 473 to 2,153 s each on 8 vCPUs (AMD EPYC, Intel Xeon).", "r²SCAN+rVV10 relaxations and responses to fields and strains, for 3 phases, in our DFT code (95 atoms): 3,601 s on 16 vCPUs (Intel Xeon).", "the phases relaxed again in r²SCAN, in our DFT code, with steps from PET-MAD (95 atoms): 169 s on 8 vCPUs (AMD EPYC).", "r²SCAN relaxations and responses to fields and strains, for 3 phases, in our DFT code (95 atoms): 2,053 s on 16 vCPUs (AMD EPYC).", "the phases relaxed again in PBEsol, in our DFT code, with steps from PET-MAD (95 atoms): 348 s on 8 vCPUs (Intel Xeon).", "PBEsol relaxations and responses to fields and strains, for 3 phases, in our DFT code (95 atoms): 2,564 s on 16 vCPUs (AMD EPYC 9755).", "the phases relaxed again in LDA, in our DFT code, with steps from PET-MAD (95 atoms): 168 s on 8 vCPUs (AMD EPYC).", "LDA relaxations and responses to fields and strains, for 3 phases, in our DFT code (95 atoms): 1,785 s on 16 vCPUs (AMD EPYC 9755).", "HSE06 relaxations and responses to fields and strains, for 3 phases, in our DFT code (95 atoms): 24,272 s on 16 vCPUs (Intel Xeon)."]}